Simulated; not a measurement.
{"formula": "GdHO", "space_group": "F-43m", "property": "effective masses", "method": {"name": "r²SCAN without spin–orbit coupling or phonons, as the bare bands' conductivity masses, averaged over each edge's carriers at 300 K", "program": "The DFT code and BoltzTraP2 26.3.1", "known_error": "We have no test on magnets, whose masses depend strongly on the functional."}, "notes": ["The distance to the next band is the least at one k-point, among the states within 0.1 eV of the edge.", "The masses are averaged over magnetic domains.", "Spin–orbit coupling on its heavy atoms can change the masses markedly.", "The moments are held in their order, which a real crystal may have lost at 300 K. Another order, even of nearly the same energy, can halve or double a heavy mass.", "The magnetic cell is 4 times as large as the crystal's primitive cell. That folds the bands, so the next band can be the same one, brought from another wavevector.", "The remaining notes are on the crystal's structure and ground state.", "The gap in r²SCAN is typically 20 to 30% too narrow, by our tests.", "r²SCAN can choose the wrong magnetic order, or give one to a crystal that really has none."], "caution": "Some of these results are doubtful; see the notes after them.", "values": {"electron_mass_mₑ": 1.5, "electron_density_of_states_mass_mₑ": 2.4, "effective_density_of_conduction_states_at_300_K_per_cm3": 9.5e+19, "distance_to_the_next_conduction_band_of_its_spin_eV": 0.0, "hole_mass_mₑ": 2.8, "hole_density_of_states_mass_mₑ": 9.7, "effective_density_of_valence_states_at_300_K_per_cm3": 7.6e+20, "distance_to_the_next_valence_band_of_its_spin_eV": 0.0}, "structure": {"cell": {"a": 5.367}, "sites": [["Gd", "4a", 0, 0, 0], ["O", "4c", 0.25, 0.25, 0.25], ["H", "4d", 0.75, 0.75, 0.75]], "relaxed_in": "r²SCAN", "starting_structure": "a calculated one from the Open Quantum Materials Database"}, "ground_state": {"method": "r²SCAN", "program": "dft", "energy_above_hull_meV_per_atom": 0, "magnetic_order": "antiferromagnetic"}, "notes_on_the_results": {"notes": ["A check of the slopes at some points suggests that the interpolation makes the electrons about 9% too light."]}, "run_times": {"this_property": ["r²SCAN single point with band energies, 6 runs (12 atoms, 256 k-points, spin-polarised): from 10 s (bands at 46 k-points) to 78 s (bands at 320 k-points) on 16 vCPUs, summing to 3.7 min.", "r²SCAN single point with band energies (12 atoms, 256 k-points, bands at 2 k-points, spin-polarised): 14 s on 4 vCPUs (AMD EPYC).", "BoltzTraP2, band interpolation and Boltzmann transport (12 atoms, 12 bands, 655 irreducible k-points): 31 s on 4 vCPUs (AMD EPYC).", "Together these used 62 vCPU-minutes."]}}